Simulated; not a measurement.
{"formula": "Cs3Sc(AsO4)2", "space_group": "P-3m1", "property": "refractive index and optical absorption", "method": {"name": "r²SCAN by independent particles, moved to HSE06's gap, without excitons, local fields, phonons or spin–orbit coupling", "program": "dft", "known_error": "In our tests on 54 crystals with direct gaps over 1.2 eV, it missed the refractive index measured below the gap by 3% on average, while Abbe numbers were about a quarter too high, and absorption near the edge was often only half the measured."}, "notes": ["Coordinates of k are in the reciprocal axes of the conventional cell.", "The remaining notes are on the crystal's structure and ground state.", "The gap in r²SCAN is typically 20 to 30% too narrow, by our tests."], "structure": {"cell": {"a": 5.802, "c": 8.602}, "sites": [["Cs", "1a", 0, 0, 0], ["Cs", "2d", "1/3", "2/3", 0.2344], ["Sc", "1b", 0, 0, 0.5], ["As", "2d", "1/3", "2/3", 0.7013], ["O", "2d", "1/3", "2/3", 0.8956], ["O", "6i", 0.1729, 0.8271, 0.6394]], "relaxed_in": "r²SCAN", "starting_structure": "a guess, made by putting other elements into another crystal's structure, and relaxing or resizing it with learned potentials"}, "values": {"refractive_index_at_long_wavelengths": 1.74, "electronic_permittivity": 3.02, "refractive_index_at_589_nm": 1.76, "refractive_index_at_589_nm_by_polarisation": {"across c": 1.77, "along c": 1.74}, "birefringence_at_long_wavelengths": 0.029, "birefringence_at_589_nm": 0.031, "abbe_number": 51, "onset_of_direct_absorption_at_1_per_μm_eV": 6.43, "onset_above_band_gap_eV": 0.58, "onset_of_direct_absorption_at_10_per_μm_eV": 6.83, "direct_absorption_at_589_nm_per_μm": 0, "efficiency_of_an_ideal_solar_cell_0.5_μm_thick_by_direct_absorption_percent": 0.0}, "ground_state": {"method": "r²SCAN", "program": "dft", "energy_above_hull_meV_per_atom": 0, "magnetic_order": "none"}, "notes_on_the_results": {"notes": ["Every transition is moved up by 1.26 eV, which makes the least direct gap 6.04 eV, as in HSE06. The band gap in HSE06 is 5.85 eV, and without phonons nothing is absorbed between the two.", "The transition across r²SCAN's least direct gap, at a point near k = (0, 0, 0.2), is weak: its Kane energy 2|p|²/m is 0.02 eV, as a mean over polarisations (0.02 across c and 0.00 along c). That is summed over the 2 transitions within about 0.03 eV of the lowest. The first transition at that point whose mean Kane energy is 1 eV or more lies 0.79 eV higher.", "Direct absorption that is under 1 per μm, but can still matter in a thick piece, begins at the least direct gap of 6.04 eV.", "Some polarisation reaches 1 per μm at 6.41 eV, and at 6.63 eV all of them do, a spread of 0.22 eV. By axis, it is first reached at 6.41 eV across c and 6.63 eV along c.", "Up to 13 eV, the mean ε₂, smoothed by 0.1 eV, has peaks of 3.5 at 8.2 eV and 2.9 at 10.7 eV.", "The onsets share the error of HSE06's gap. In our tests on crystals other than halides to which it gave 4 to 6 eV, HSE06 missed 14 measured band gaps by 0.4 eV on average, nearly always too narrow, and 28 edges of absorption by as much, either way."]}, "run_times": {"this_property": ["HSE06 single point with band energies (14 atoms, 36 k-points, bands at 4 k-points): 28 s on 16 vCPUs (Intel Xeon).", "r²SCAN single point with independent-particle optics (14 atoms, 100 k-points, 114 bands, k·p interpolation between the k-points): 61 s on 4 vCPUs (Intel Xeon).", "r²SCAN single point with independent-particle optics (14 atoms, 100 k-points, 1 k-point for the optics, 36 empty bands): 28 s on 4 vCPUs (Intel Xeon).", "Together these used 13 vCPU-minutes."]}}